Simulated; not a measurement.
{"formula": "SnSe", "space_group": "Pnma", "property": "point defect", "of": {"defect": "interstitial Sn"}, "method": {"name": "HSE06 supercell at one k-point, with the atoms relaxed from where r²SCAN+rVV10 left them after a search in PBEsol, and corrected for its size, with r²SCAN+rVV10's changes of energy in a larger supercell of 96 atoms", "program": "VASP 6.6.1, with our DFT code for the band gap and the permittivities, and pydefect 0.10.1 for the correction", "known_error": "This sort of defect wasn't checked systematically, but donors' levels deeper than 0.1 eV were 0.3 eV from measured ones on average, and anion vacancies' 0.5 eV; those tests had no larger supercell and no relaxation in the hybrid."}, "notes": ["Charges from +4 to 0 were calculated, in a supercell of 48 atoms whose images lie 10.0 Å apart. There, at one mean-value k-point, away from Γ, VASP relaxed 26 defect structures with PBEsol, and then, with r²SCAN+rVV10, the best at each charge that the defect held. A relaxation stops, often at its first step in the second functional, once it is predicted to gain under 4 meV more in the first or 8 meV in the second, and that gain is counted. One that runs out of steps may have up to 50 meV left. The size correction (after Kumagai and Oba) uses a static permittivity of 26 to 37 by axis.", "Only the nearest neighbours are listed, so longer bonds may be left out."], "caution": "Some of these results are doubtful; see the notes after them.", "structure": {"cell": {"a": 11.528, "b": 4.121, "c": 4.577}, "sites": [["Sn", "4c", 0.1179, 0.25, 0.1162], ["Se", "4c", 0.3536, 0.25, 0.0145]], "relaxed_in": "r²SCAN+rVV10", "starting_structure": "a calculated one from the Materials Project"}, "values": {"host_band_gap_eV": 1.04, "stable_charges": [2, 0], "further_charges_may_be_stable": true, "transition_levels": [{"charges": "+2/0", "above_valence_band_eV": 0.8, "below_conduction_band_eV": 0.24}]}, "ground_state": {"method": "r²SCAN+rVV10", "program": "our DFT code", "energy_above_hull_meV_per_atom": 0, "magnetic_order": "none"}, "notes_on_the_results": {"notes": ["VASP then relaxed the perfect cell and five of the defect's structures in HSE06, on the same lattice but without dispersion forces. The perfect cell's atoms moved by up to 0.02 Å, which gained 0.01 eV, and the defect's structures were given the same moves beforehand. The valence-band top is the perfect cell's highest level, moved by r²SCAN's step from its k-point to the true top, and the gap of 1.0 eV is HSE06's by our DFT code. These values leave out spin–orbit coupling, which narrows the ground state's gap by 0.03 eV.", "With r²SCAN+rVV10, VASP also relaxed the states that are stable or nearly so in a larger supercell, of 96 atoms whose images lie 14.7 Å apart, and corrected them likewise. That changed their energies by +0.25 eV at +4, +0.03 eV at +3, +0.09 eV at +2, +0.36 eV at +1 and +0.05 eV at 0. HSE06 wasn't run in that cell, and its energies at those charges are given the same changes.", "As the Fermi level rises through the gap, the defect's charge goes from +2 to 0. (+2/0) lies 0.80 eV above the valence-band top and 0.24 eV below the conduction-band bottom. It takes more than one electron at once (negative U), and there the charge +1 lies 0.23 eV higher by a hydrogen-like estimate. No negative state was found to be stable in the gap.", "Counting from the valence-band top, the study from r²SCAN+rVV10's energies, in the same gap, has (+4/+3) at 0.07 eV; (+3/+2) at 0.18 eV; (+2/0) at 0.59 eV.", "At a charge of +2, it has 3 Se at 2.67 to 2.77 Å and 2 Sn at 2.91 to 2.98 Å, and one Sn atom has moved 0.9 Å away from it. At a charge of 0, it has 2 Se at 2.76 Å and 3 Sn at 2.86 to 3.09 Å, and one Sn atom has moved 1.3 Å away from it.", "At a charge of +4 it can rearrange, but the best such structure that was found misses being stable by 0.02 eV where it comes nearest: it has 4 Se at 2.54 to 2.60 Å, and 3 Sn atoms have moved 0.9 to 1.0 Å away from it.", "The defect's own relaxation in HSE06 gained 0.03 eV at +4, 0.02 eV at +3, 0.36 eV at +2, 0.03 eV at +1 and 0.01 eV at 0.", "No run was made at a negative charge, since the search stops where PBEsol shows no level of the defect's own for more electrons, so such a state isn't ruled out. Not every starting structure settled in the search for a distortion that traps an electron at a charge of +4, so a lower state at a charge of +3 may have been missed.", "The remaining notes are on the crystal's structure and ground state.", "At its size, the gap in r²SCAN+rVV10 is typically 20 to 40% too narrow, by our tests, and can be under half the real one."]}, "run_times": {"this_property": ["Our DFT code, r²SCAN single point, 2 runs (8 atoms): 13 s (192 k-points) and 19 s (48 k-points) on 4 vCPUs.", "Our DFT code, r²SCAN single point with band energies, 4 runs (8 atoms): from 7 s (96 k-points, bands at 4 k-points) to 11 s (48 k-points, bands at 50 k-points) on 4 vCPUs, summing to 35 s.", "Our DFT code, HSE06 single point with band energies (8 atoms, 72 k-points, bands at 7 k-points): 93 s on 16 vCPUs (AMD EPYC).", "Our DFT code, r²SCAN DFPT Γ-point phonons, permittivity and Born charges with their ground state (8 atoms, 100 k-points, 440-point k-mesh for the density and further k-points of its own for the field's response): 1.7 min on 16 vCPUs (AMD EPYC).", "pydefect, finite-size charge corrections, 31 runs: 2 to 4 s each on 4 vCPUs, summing to 75 s.", "Its runs, timed or not, include those on the perfect crystal, and the semilocal search for the defect's structures."]}}